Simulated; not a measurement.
{"formula": "In2Ti2O7", "space_group": "C2/m", "property": "point defect", "of": {"defect": "interstitial In"}, "method": {"name": "HSE06 supercell at one k-point, with the atoms held where r²SCAN left them after a search in PBEsol, and corrected for its size", "program": "VASP 6.6.1, with our DFT code for the band gap and the permittivities, and pydefect 0.10.1 for the correction"}, "notes": ["Charges from +3 to −1 were calculated, in a supercell of 66 atoms whose images lie 10.4 Å apart. There, at one mean-value k-point, away from Γ, VASP relaxed 14 defect structures with PBEsol, and then, with r²SCAN, the best at each charge that the defect held. A relaxation stops, often at its first step in the second functional, once it is predicted to gain under 4 meV more in the first or 8 meV in the second, and that gain is counted. One that runs out of steps may have up to 50 meV left. The size correction (after Kumagai and Oba) uses a static permittivity of 10.6 to 18.1 by axis.", "Each charge's spin was chosen at a k-point that splits degenerate levels, and in PBEsol unless another came close there, so a higher one may be the true one. Only its likeliest places were calculated, so a lower one may have been missed. Only the nearest neighbours are listed, so longer bonds may be left out.", "In such a compound of Ti, HSE06's gap may be too wide as well as too narrow, and the levels' depths err with it.", "The remaining notes are on the crystal's structure and ground state.", "In a wide-gap oxide of Ti, V, Nb, Ta, Mo or W, the gap in r²SCAN is typically 0 to 15% below the measured edge of absorption, by our tests."], "caution": "Some of these results are doubtful; see the notes after them.", "structure": {"cell": {"a": 6.493, "b": 9.064, "c": 5.208, "beta": 100.72}, "sites": [["In", "4g", 0, 0.3117, 0], ["Ti", "4i", 0.2501, 0, 0.3994], ["O", "2c", 0, 0, 0.5], ["O", "4i", 0.429, 0, 0.7271], ["O", "8j", 0.2322, 0.1699, 0.2062]], "relaxed_in": "r²SCAN", "starting_structure": "a calculated one, made by putting other elements into a structure from the Materials Project or the Crystallography Open Database and relaxing it with the learned potential PET-OMat"}, "values": {"host_band_gap_eV": 4.86, "stable_charges": [3, 1, 0, -1], "transition_levels": [{"charges": "+3/+1", "above_valence_band_eV": 3.43, "below_conduction_band_eV": 1.44}, {"charges": "+1/0", "above_valence_band_eV": 4.12, "below_conduction_band_eV": 0.74}, {"charges": "0/-1", "above_valence_band_eV": 4.43, "below_conduction_band_eV": 0.43}]}, "ground_state": {"method": "r²SCAN", "program": "our DFT code", "energy_above_hull_meV_per_atom": 33, "magnetic_order": "none"}, "notes_on_the_results": {"notes": ["VASP then ran HSE06 on five of the defect's structures and on the perfect cell, with the atoms held. Those are the states that were stable in r²SCAN or might become so, and the hybrid hasn't tested any other charge. The valence-band top is the perfect cell's highest level, moved by r²SCAN's step from its k-point to the true top, and the gap of 4.9 eV is HSE06's by our DFT code.", "As the Fermi level rises through the gap, the defect's charge goes from +3 to +1, then 0, then −1. (+3/+1) lies 3.43 eV above the valence-band top and 1.44 eV below the conduction-band bottom. It takes more than one electron at once (negative U), and there the charge +2 lies 0.29 eV higher. (+1/0) lies 4.12 eV above the valence-band top and 0.74 eV below the conduction-band bottom. (0/−1) lies 4.43 eV above the valence-band top and 0.43 eV below the conduction-band bottom.", "Counting from the valence-band top, the study from r²SCAN's energies, in the same gap, has (+3/+1) at 3.32 eV; (+1/0) at 4.17 eV; (0/−1) at 4.20 eV.", "At a charge of +3, it has 5 O at 2.11 to 2.20 Å. At a charge of +1, it has 5 O at 2.28 to 2.62 Å and 1 In at 2.73 Å. At a charge of 0, with one unpaired electron and 75% of the atoms' spin on one Ti, it has 4 O at 2.20 to 2.46 Å, and one O atom has moved 0.9 Å away from it. At a charge of −1, it has 5 O at 2.31 to 2.76 Å and 1 In at 2.67 Å, and one O atom has moved 1.0 Å away from it.", "At a charge of 0, HSE06 leaves a force of 1.3 eV/Å, net of any in the perfect cell, on an atom, so that state might gain up to some tenths of an eV by relaxing."], "on_the_method": {"known_error": "This sort of defect wasn't checked systematically, but donors' levels deeper than 0.1 eV were 0.3 eV from measured ones on average, and anion vacancies' 0.5 eV."}}, "run_times": {"this_property": ["Our DFT code, r²SCAN single point (11 atoms, 64 k-points): 7 s on 4 vCPUs (AMD EPYC).", "Our DFT code, HSE06 single point with band energies (11 atoms, 36 k-points, bands at 5 k-points): 35 s on 16 vCPUs (AMD EPYC).", "Our DFT code, r²SCAN single point with band energies (11 atoms, 144 k-points, bands at 4 k-points): 9 s on 4 vCPUs (AMD EPYC).", "Our DFT code, r²SCAN DFPT Γ-point phonons, permittivity and Born charges with their ground state (11 atoms, 64 k-points, further k-points of its own for the field's response): 20 s on 16 vCPUs (AMD EPYC).", "pydefect, finite-size charge corrections, 19 runs: 2 to 3 s each on 4 vCPUs, summing to 43 s.", "Its runs, timed or not, include those on the perfect crystal, and the semilocal search for the defect's structures."]}}